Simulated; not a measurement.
{"material": "amorphous Si₅₃Mg₄₇ oxynitride with 43% N", "nominal_atomic_percent": {"Mg": 20.8, "N": 23.97, "O": 31.77, "Si": 23.46}, "how_its_cells_were_made": "The learned potential PET-MAD-S 1.6 cooled 6 melts of about 100 atoms (starting temperature 3500 to 4100 K) at 77 to 91 K/ps, with its pressure corrected to DFT's, to 45% of their starting temperature, and then to 300 K in a few ps. VASP, in r²SCAN+rVV10 without spin, then relaxed each glass's atoms and volume at 0 K. Springs kept the hot anions from pairing. So fast a quench leaves more disorder than a real glass has, and the composition may really crystallise or unmix.", "cell": "Number 1 of 6. One cell's values scatter about the glass's.", "atoms_in_the_cell": {"Mg": 21, "N": 24, "O": 31, "Si": 23}, "structure": {"method": "A learned potential's quench, last relaxed in r²SCAN+rVV10 by our DFT code.", "cubic_cell_side_angstrom": 10.437, "positions_angstrom": {"Mg": [[1.91, 1.39, 8.78], [0.46, 8.52, 3.8], [0.7, 8.62, 0.06], [5.65, 4.98, 0.59], [8.42, 5.12, 3.78], [0.25, 5.95, 2.02], [6.2, 2.16, 5.13], [5.79, 7.87, 2.15], [8.34, 8.15, 7.69], [0.28, 1.21, 6.11], [1.51, 7.1, 7.93], [2.88, 5.85, 5.17], [3.92, 9.29, 0.12], [5.48, 9.21, 4.87], [6.61, 2.38, 2.08], [8.49, 5.54, 9.48], [9.63, 0.94, 2.7], [1.37, 4.07, 9.96], [2.98, 4.02, 2.26], [7.9, 0.62, 10.41], [4.78, 0.32, 7.47]], "N": [[3.83, 0.84, 1.2], [1.97, 3.77, 5.54], [1.48, 10.18, 4.72], [6.19, 7.93, 6.67], [3.62, 6.61, 7.18], [7.0, 8.07, 4.14], [3.14, 1.87, 3.68], [9.26, 10.12, 6.79], [4.12, 4.44, 4.09], [3.9, 9.32, 6.23], [4.39, 2.43, 6.22], [0.49, 2.68, 7.69], [4.78, 8.86, 8.74], [8.59, 6.73, 6.3], [9.66, 4.4, 5.14], [0.26, 2.06, 4.17], [2.5, 7.61, 4.3], [9.8, 3.77, 9.99], [0.57, 5.47, 7.34], [4.11, 9.46, 3.2], [2.83, 4.1, 8.19], [7.51, 7.49, 9.52], [3.83, 7.49, 1.47], [4.19, 1.75, 8.92]], "O": [[5.87, 5.74, 2.4], [1.43, 8.37, 2.04], [7.28, 9.99, 8.72], [5.28, 4.33, 8.09], [9.26, 4.53, 2.13], [8.64, 4.36, 7.71], [4.27, 5.88, 9.84], [6.54, 5.6, 4.97], [1.94, 10.21, 10.21], [6.0, 9.24, 0.54], [7.39, 4.27, 0.33], [2.13, 5.31, 0.86], [5.75, 1.13, 3.41], [1.82, 2.33, 0.16], [6.74, 0.89, 6.54], [7.78, 7.82, 1.75], [9.8, 6.89, 0.36], [1.27, 4.54, 3.16], [10.35, 8.37, 8.53], [6.74, 3.56, 3.66], [1.18, 0.72, 2.17], [9.22, 9.58, 3.29], [1.34, 0.15, 7.52], [8.47, 1.75, 8.52], [6.25, 1.58, 0.33], [9.18, 9.51, 0.33], [8.55, 2.05, 1.45], [9.54, 7.02, 3.44], [1.2, 8.35, 6.41], [4.54, 3.39, 0.97], [2.15, 7.43, 9.75]], "Si": [[4.27, 0.66, 2.91], [7.98, 0.49, 7.51], [1.6, 1.09, 3.78], [0.28, 9.41, 7.35], [4.7, 1.95, 0.14], [8.8, 3.63, 0.89], [3.46, 3.08, 4.95], [3.03, 6.57, 0.33], [5.71, 4.87, 3.76], [4.61, 8.07, 7.22], [0.56, 3.74, 4.4], [9.49, 5.34, 6.52], [9.47, 3.11, 8.46], [2.45, 8.97, 5.41], [6.3, 8.75, 9.46], [8.39, 8.19, 3.24], [7.09, 7.07, 5.57], [1.41, 4.03, 7.15], [8.58, 7.99, 0.34], [4.25, 3.03, 7.81], [4.02, 5.4, 8.26], [2.14, 0.93, 0.88], [2.95, 8.22, 2.75]]}}, "density": {"method": "The volume that VASP's r²SCAN+rVV10 gave after the learned potential's quench.", "known_error": "It was 4% from the measured density (root mean square) in 45 oxide glasses and dense films.", "g_per_cm3": 2.9}, "thermal_conductivity": {"method": "Calculated by the harmonic theory of Allen and Feldman, in r²SCAN+rVV10 without spin, by our plane-wave PAW DFT code. That relaxed the cell's atoms again at its volume, to 0.003 eV/Å, and found its force constants by perturbation theory, at 500 eV and Γ. They were interpolated to 4×4×4 wavevectors, with the long-ranged forces of the Born charges. A mode's diffusivity sums its couplings to the others by the heat flux, and we gave that sum's delta function a Gaussian's standard deviation of 1.5 meV, which is four spacings of the lower half of the modes. The modes have Bose–Einstein statistics, and the structure is frozen at every temperature. Anharmonicity, the long free paths of sound waves, any electrons' heat and a film's interfaces are left out.", "known_error": "It usually reads low, and it failed its check on films. For about 55 bulk oxide glasses at room temperature, it gave a median 0.8 of the measured value, and 0.65 to 1.1 for eight in ten. About a quarter of those were measured as diffusivities, which we multiplied by our own heat capacities. For 19 oxide and nitride films the median was 0.8 too, but that range was 0.5 to 1.6, and it predicted the changes between one laboratory's films no better than assuming none. In–Zn and In–Ga–Zn oxides read 0.45 to 0.75, and no oxide of Hf or Zr could be checked. Other temperatures are nearly unchecked, and the cold values can be much lower still, as Si₃N₄'s was at 100 K.", "at_300_k_w_per_m_k": 1.23, "along_x_y_and_z_at_300_k_w_per_m_k": [1.14, 1.24, 1.31], "by_temperature_w_per_m_k": {"100 K": 0.534, "150 K": 0.806, "200 K": 0.997, "250 K": 1.13, "300 K": 1.23, "400 K": 1.35, "500 K": 1.43, "600 K": 1.47}}, "dielectric_response": {"method": "Perturbation theory in r²SCAN+rVV10 by our DFT code, on a shifted 2×2×2 mesh, with the ions' part from the harmonic modes at Γ. One soft mode can dominate that part in a cell.", "known_error": "These weren't themselves checked against measurements. In 356 oxide cells both constants were a median 2% above those of a method in VASP, whose static constant erred by about 25% against measured oxides. That one was 1.6 to 1.8 times too high for five of nine films with much La or Zr, and only 0.4 to 0.6 of the four highest measured constants, those of Nb₂O₅, SrTa₂O₆, LaLuO₃ and a bismuth borate.", "electronic_dielectric_constant": 3.19, "static_dielectric_constant": 9.11, "mean_born_charges_e": {"Mg": 2.08, "N": -2.26, "O": -1.88, "Si": 3.0}}, "run_times": ["r²SCAN+rVV10 relaxation, perturbation theory with a field and Allen–Feldman sums in our DFT code (99 atoms): 438 s on 16 vCPUs (AMD EPYC)."]}